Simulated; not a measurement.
{"formula": "Tl2NiCl2F2", "space_group": "C2/m", "property": "altermagnetism and spin splitting", "method": {"name": "r²SCAN+U+rVV10 (U = 2.4 eV on Ni)", "program": "dft", "known_error": "Its classing of a given order agreed with a second analysis for all 137 antiferromagnets in our tests, so it is as sure as the calculated order and structure."}, "notes": ["The values leave out spin–orbit coupling.", "The remaining notes are on the crystal's structure and ground state.", "In our tests on five chlorides and bromides, the gap in r²SCAN with a U was up to 1.5 eV too narrow. We have tested no fluoride, whose gap may be several eV too narrow.", "r²SCAN+U+rVV10 can choose the wrong magnetic order, or give one to a crystal that really has none."], "structure": {"cell": {"a": 12.323, "b": 3.6, "c": 7.629, "beta": 120.38}, "sites": [["Tl", "4i", 0.1725, 0, 0.7125], ["Ni", "2a", 0, 0, 0], ["Cl", "4i", 0.4467, 0, 0.7515], ["F", "4i", 0.1738, 0, 0.0534]], "relaxed_in": "r²SCAN+U+rVV10 (U = 2.4 eV on Ni)", "starting_structure": "a calculated one from the Alexandria database"}, "values": {"is_altermagnet": false, "largest_spin_moment_within_a_sphere_μB": 1.67}, "ground_state": {"method": "r²SCAN+U+rVV10", "program": "dft", "energy_above_hull_meV_per_atom": 45, "magnetic_order": "antiferromagnetic"}, "notes_on_the_results": {"notes": ["In the calculated order, spins are parallel out to 6.42 Å, and opposed in 2/3 of the Ni–Ni pairs at 7.20 Å and in all at 7.63 Å. The real crystal's pattern can be another.", "It isn't an altermagnet, since a translation takes one spin's atoms to the other's, which makes the two spins' bands the same at every k-point. None of the orders that were searched is one."]}}